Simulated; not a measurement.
{"formula": "Cs3ThNp2Se6", "space_group": "C2/m", "property": "Mössbauer parameters", "of": {"nucleus": "237Np"}, "method": {"name": "r²SCAN+rVV10", "program": "dft", "known_error": "In our tests its isomer shifts missed 6 measured ones by 6 mm/s on average, of a range of 92."}, "notes": ["The parameters are for atoms at rest. They are calculated with harder PAW data than usual. Velocities are for the γ ray of 59.54 keV.", "The isomer shift is against NpAl₂, from the density at the nucleus by a straight line that is fitted to the measured shifts of 6 sites. So few sites, of which only one is in a metal, make the known error itself unsure. The one of Np(VI) was missed by 16 mm/s when it was left out of the fit. We haven't compared this nucleus's calculated couplings with measured ones.", "Spin–orbit coupling is left out, which can move the gradients at and beside Th and Np. In our tests it moved some heavy elements' by next to nothing, and Bi's in Bi₂Se₃ by over half.", "The remaining notes are on the crystal's structure and ground state.", "A partly filled 5f shell has several states in r²SCAN, and a calculation can end in one that is up to 0.1 eV per atom above the lowest, with another gap and another ranking of the magnetic orders. In our tests, r²SCAN's volumes for metals with moments on uranium, plutonium or americium ran from 6% too small to 15% too large.", "The ground state's moments on neptunium are the spins alone, without the orbital moments that spin–orbit coupling brings. The real moments on neptunium, and their order, may be quite different, and in many such metals they vanish.", "r²SCAN+rVV10 can give a metal moments that are too large, or that the real one lacks, and can choose the wrong order."], "caution": "Some of these results are doubtful; see the notes after them.", "structure": {"cell": {"a": 7.464, "b": 12.925, "c": 8.715, "beta": 106.58}, "sites": [["Cs", "2a", 0, 0, 0], ["Cs", "4g", 0, 0.3323, 0], ["Th", "2d", 0, 0.5, 0.5], ["Np", "4h", 0, 0.1665, 0.5], ["Se", "4i", 0.2339, 0, 0.6926], ["Se", "8j", 0.2291, 0.3348, 0.6921]], "relaxed_in": "r²SCAN+rVV10", "starting_structure": "a calculated one from the Alexandria database"}, "values": {"sites": {"Np": {"isomer_shift_mm_per_s": 25, "quadrupole_coupling_mm_per_s": null}}}, "ground_state": {"method": "r²SCAN+rVV10", "program": "dft", "energy_above_hull_meV_per_atom": 4, "magnetic_order": "ferromagnetic", "kind_of_order_is_decided_in_this_method": false}, "notes_on_the_results": {"notes": ["At Np the quadrupole coupling comes out as 15.63 mm/s in size. That isn't given as a value, since a coarser mesh of k-points changes it by 5.00 mm/s.", "No quadrupole coupling is given as a value, since the f shell may be partly filled, and this calculation can't be relied on for which of its orbitals are filled.", "No hyperfine field is given, since at Np it usually comes mostly from the 5f electrons' orbital moment, which needs spin–orbit coupling.", "The remaining notes are on the crystal's structure and ground state.", "The magnetic order is undecided, since the lowest states are too close to rank with confidence.", "The ground state's Fermi level lies about 0.6 eV above a gap of about 0.7 eV, with 1 electron between them for every 12 atoms. DFT can miss strong correlation in the 5f bands of neptunium, so the real states at the Fermi level may be quite different."]}, "run_times": {"this_property": ["r²SCAN+rVV10 single point with electric field gradients, 2 runs (12 atoms, spin-polarised, 800 eV cutoff): 6.9 min (245 k-points) and 46 min (504 k-points) on 16 vCPUs (Intel Xeon)."]}}